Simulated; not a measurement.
{"formula": "Pd4Ag3Sb", "space_group": "I4/mmm", "property": "orbital make-up of the electronic states", "method": {"name": "r²SCAN, with Löwdin's projections of the states", "program": "our DFT code", "known_error": "In our tests on 61 crystals, our DFT code and VASP agreed within 0.05 eV on a centre and 1 point on a share nine times in ten, but another choice of orbitals often changes a share by 10 to 60% of itself, and typically moves a centre by 0.1 eV, or by 0.3 for an early metal's d and 0.7 for a metal's p."}, "notes": ["Our DFT code projects the states on free atoms' orbitals, made orthogonal by Löwdin's method, and our own script averages over energy, so counts and shares are approximate.", "A shell's centre is the mean energy of the middle 80% of its filled states, over all its element's atoms, and its marks are the means around their 10% and 90% points. Its count includes its share of the bonds, so a formally empty shell has one too.", "Energies are from the Fermi level, and states are counted down to −12 eV, or −17 for Sb 5s and Sb 5p. A shell may have gaps between its marks, so its centre is a mean and needn't be a level. Weight in a distant band can pull a mark far out, and the centre too.", "Densities of states are of both spins, and are converged to about 5%, except beside narrow peaks and in dips. Those at the Fermi level are averaged over about 0.1 eV, so beside a steep edge they take in its tail.", "The rest of the states lies in shells that aren't named, such as most elements' outer s, or in no orbital, as between the atoms. Most metals' empty p shells aren't projected on, so their neighbours' counts and shares take in part of that weight.", "These states are calculated without spin–orbit coupling, which would split Sb 5p."], "structure": {"cell": {"a": 4.683, "c": 12.024}, "sites": [["Pd", "8g", 0, 0.5, 0.1216], ["Ag", "2a", 0, 0, 0], ["Ag", "4e", 0, 0, 0.2468], ["Sb", "2b", 0, 0, 0.5]], "relaxed_in": "r²SCAN", "starting_structure": "a calculated one from the Alexandria database"}, "values": {"filled_shells": {"Pd 4d": {"electrons_per_atom": 9.5, "centre_eV": -2.73, "lower_mark_eV": -5.1, "upper_mark_eV": -1.4}, "Ag 4d": {"electrons_per_atom": 9.8, "centre_eV": -4.53, "lower_mark_eV": -5.7, "upper_mark_eV": -2.4}, "Sb 5s": {"electrons_per_atom": 1.6, "centre_eV": -10.26, "lower_mark_eV": -11.2, "upper_mark_eV": -2.9}, "Sb 5p": {"electrons_per_atom": 3.3, "centre_eV": -4.52, "lower_mark_eV": -6.4, "upper_mark_eV": -0.8}}, "states_at_the_fermi_level_per_eV_per_atom": 0.31, "mean_states_per_eV_per_atom_in_ranges_from_the_fermi_level": {"−1.5 to 0 eV": 0.57, "−0.3 to 0 eV": 0.32, "0 to 0.3 eV": 0.35, "0 to 1.5 eV": 0.32}, "shares_at_the_fermi_level_percent": {"Pd 4d": 42, "Sb 5p": 22, "Ag 4d": 7, "Sb 5s": 3, "the rest": 26}, "states_at_the_fermi_level_per_eV_per_atom_of_its_element": {"Pd 4d": 0.26, "Ag 4d": 0.055, "Sb 5s": 0.083, "Sb 5p": 0.54}}, "ground_state": {"method": "r²SCAN", "program": "our DFT code", "energy_above_hull_meV_per_atom": 35, "magnetic_order": "none"}, "notes_on_the_results": {"notes": ["Within 1.5 eV of the Fermi level the density of states, per eV and atom and averaged over about 0.1 eV, is highest (1.92) at the lower end of that range. Within 1.5 eV of the Fermi level it is lowest (0.22) at the upper end of that range."]}, "run_times": {"this_property": ["Our DFT code, r²SCAN single point with density of states (8 atoms, 8×8×8 k-mesh, 15×15×15 k-mesh for the density of states): 21 s on 16 vCPUs (AMD EPYC)."]}}